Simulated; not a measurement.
{"formula": "KTaS5", "space_group": "P2_1/c", "property": "point defect", "of": {"defect": "As on S's site", "site": ["S", "4e", 0.4453, 0.083, 0.0538]}, "method": {"name": "HSE06 supercell at one k-point, with the atoms held where r²SCAN left them after a search in PBEsol, and corrected for its size", "program": "VASP 6.6.1, with our DFT code for the band gap and the permittivities, and pydefect 0.10.1 for the correction"}, "notes": ["VASP then ran HSE06 on three of the defect's structures and on the perfect cell, with the atoms held. Those are the states that were stable in r²SCAN or might become so, and the hybrid hasn't tested any other charge. The valence-band top is the perfect cell's highest level, moved by r²SCAN's step from its k-point to the true top, and the gap of 2.4 eV is HSE06's by our DFT code. These values leave out spin–orbit coupling, which hardly changes the ground state's gap.", "Only the nearest neighbours are listed, so longer bonds may be left out.", "The remaining notes are on the crystal's structure and ground state.", "The gap in r²SCAN is typically 20 to 30% too narrow, by our tests."], "caution": "Some of these results are doubtful; see the notes after them.", "structure": {"cell": {"a": 15.388, "b": 6.466, "c": 15.615, "beta": 120.47}, "sites": [["K", "4e", 0.1493, 0.1392, 0.0852], ["K", "4e", 0.3496, 0.6371, 0.9323], ["Ta", "4e", 0.0362, 0.0659, 0.7444], ["Ta", "4e", 0.4649, 0.5815, 0.7084], ["S", "4e", 0.0402, 0.6508, 0.3775], ["S", "4e", 0.0572, 0.5966, 0.1094], ["S", "4e", 0.1112, 0.7308, 0.7378], ["S", "4e", 0.1237, 0.1622, 0.3751], ["S", "4e", 0.2046, 0.2167, 0.8128], ["S", "4e", 0.297, 0.7385, 0.6056], ["S", "4e", 0.3754, 0.6464, 0.2496], ["S", "4e", 0.3885, 0.2471, 0.6263], ["S", "4e", 0.4453, 0.083, 0.0538], ["S", "4e", 0.4594, 0.1342, 0.3372]], "relaxed_in": "r²SCAN", "starting_structure": "a measured one from the Crystallography Open Database"}, "values": {"host_band_gap_eV": 2.42, "stable_charges": [1, 0, -1], "transition_levels": [{"charges": "+1/0", "above_valence_band_eV": 0.67, "below_conduction_band_eV": 1.76}, {"charges": "0/-1", "above_valence_band_eV": 1.24, "below_conduction_band_eV": 1.18}]}, "ground_state": {"method": "r²SCAN", "program": "our DFT code", "energy_above_hull_meV_per_atom": 0, "magnetic_order": "none"}, "notes_on_the_results": {"notes": ["Charges from +1 to −1 were calculated, in a supercell of 112 atoms whose images lie 12.9 Å apart. There, at one mean-value k-point, away from Γ, VASP relaxed eleven defect structures with PBEsol, and then, with r²SCAN, the best at each charge that the defect held. A relaxation stops, often at its first step in the second functional, once it is predicted to gain under 4 meV more in the first or 8 meV in the second, and that gain is counted. One that runs out of steps may have up to 50 meV left. The size correction (after Kumagai and Oba) uses a static permittivity taken as 6.7 to 13.0 by axis. In our DFT code's perturbation theory with r²SCAN a polar vibration is too near zero in frequency to fix the permittivity, and that vibration is taken as real and very soft. Of three sites it is on the one that is lowest at a charge of −1, by 0.07 and 0.47 eV in PBEsol. Its other charges were started only there, and on another site its levels may differ. Of the ten sites that S has, only three were calculated.", "As the Fermi level rises through the gap, the defect's charge goes from +1 to 0, then −1. (+1/0) lies 0.67 eV above the valence-band top and 1.76 eV below the conduction-band bottom. (0/−1) lies 1.24 eV above the valence-band top and 1.18 eV below the conduction-band bottom.", "Counting from the valence-band top, the study from r²SCAN's energies, in the same gap, has (+1/0) at 0.63 eV; (0/−1) at 1.17 eV.", "At a charge of −1, it has 2 S at 2.24 to 2.40 Å and 1 Ta at 2.61 Å, where S had 1 S at 2.06 Å and 1 Ta at 2.51 Å. At a charge of 0, with one unpaired electron and 63% of the atoms' spin on one As, it has 1 S at 2.21 Å and 1 Ta at 2.67 Å, where S had 1 S at 2.06 Å and 1 Ta at 2.51 Å. At a charge of +1, it has 2 S at 2.24 to 2.41 Å and 1 Ta at 2.71 Å, where S had 1 S at 2.06 Å and 1 Ta at 2.51 Å, and lies 0.5 Å off the site, and 2 S atoms have moved 0.6 to 0.8 Å off their sites.", "HSE06 often makes so wide a gap too narrow, by a few tenths of an eV or, in the widest, by over 2 eV, so levels may lie further from one edge or both than is given, and one just inside the true gap may be missed."], "on_the_method": {"known_error": "Only two deep acceptors' levels were checked, which were 0.06 and 0.13 eV deeper than measured."}}, "run_times": {"this_property": ["Our DFT code, r²SCAN single point (56 atoms, 12 k-points): 2.0 min on 16 vCPUs (Intel Xeon).", "Our DFT code, HSE06 single point with band energies (56 atoms, 9 k-points, bands at 3 k-points): 20 min on 32 vCPUs (Intel Xeon).", "Our DFT code, r²SCAN single point with band energies (56 atoms, 20 k-points, bands at 4 k-points): 38 s on 16 vCPUs (Intel Xeon).", "Our DFT code, r²SCAN DFPT Γ-point phonons, permittivity and Born charges with their ground state (56 atoms, 15 k-points, further k-points of its own for the field's response): 9.4 min on 16 vCPUs (Intel Xeon).", "pydefect, finite-size charge corrections, 12 runs: 2 to 4 s each on 4 vCPUs, summing to 34 s.", "Its runs, timed or not, include those on the perfect crystal, and the semilocal search for the defect's structures."]}}